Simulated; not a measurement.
{"formula": "Y6WO12", "space_group": "R-3", "property": "barrier to an ion's migration", "of": {"ion": "O", "charge": -2, "mechanism": "vacancy", "path": "the easiest"}, "method": {"name": "r²SCAN in a supercell, on paths from nudged elastic bands in the learned potential PET-MAD", "program": "The DFT code, with UPET 0.3.1 and ASE 3.30 for the paths", "known_error": "For doubly charged ions in crystals without moments we have compared only four barriers with measurements, which plain r²SCAN missed by 0.1 to 0.3 eV, three of them too low."}, "notes": ["The barrier is the least energy, above the lowest form of one isolated vacancy, at which the hops that were found join into an endless path. The energy to make the vacancy, its binding to other defects, and zero-point motion are left out.", "The supercell has 57 atoms and repeats every 9.3 Å, with the crystal's lattice held. The vacancy is made by removing O²⁻, against a uniform background charge, so no polaron goes with it.", "The potential's own values come from structures that the learned potential PET-MAD relaxed and DFT didn't. The potential was trained on r²SCAN, and has no notion of charge.", "The limiting hop is that of DFT's path, and needn't be the one that sets the potential's own barrier.", "An element's sites are numbered in the order in which the structure lists them.", "Fixed settings of the search for hops, unless a run says otherwise: BFGS relaxes the defect's forms to 0.015 eV/Å or for 150 steps, whichever comes first. A band starts with 5 to 9 images between its ends, and has springs of 1 eV/Å² and the improved tangent. FIRE moves it to 0.3 eV/Å or for 25 steps, and then, with its top image climbing and looser limits for the others, to 0.04 eV/Å or for 80 steps. A band that passes a resting place is split there. A top image that hasn't settled is then moved on its own, by BFGS. A hop is given up if its ends relax to other places, if over 0.12 eV/Å is left on its top image, or if an atom jumps over 2.2 Å between images. In a larger cell BFGS relaxes each form and saddle to 0.01 eV/Å or for 110 steps, with a saddle kept from moving along its band. Any band still running 120 minutes into the search is stopped, and so is any relaxation at 180 minutes.", "Fixed settings of DFT's correction of a hop: it takes up to 10 quasi-Newton steps, which start from the potential's force constants and move no atom over 0.2 Å. They end once the next is predicted to change the energy by under 0.02 eV, or 0.06 after the last that is allowed, and that change is added. A saddle whose first forces reach 0.15 eV/Å (rms) is also tested by a step off it, if any step is left.", "The values leave out spin–orbit coupling.", "The remaining notes are on the crystal's structure and ground state.", "In a wide-gap oxide of Ti, V, Nb, Ta, Mo or W, the gap in r²SCAN is typically 0 to 15% below the measured edge of absorption, by our tests."], "caution": "Some of these results are doubtful; see the notes after them.", "structure": {"cell": {"a": 9.762, "c": 9.324}, "sites": [["Y", "18f", 0.0419, 0.2545, 0.6439], ["W", "3a", 0, 0, 0], ["O", "18f", 0.0318, 0.2234, 0.4002], ["O", "18f", 0.0374, 0.1824, 0.8878]], "relaxed_in": "r²SCAN", "starting_structure": "a measured one from the Crystallography Open Database"}, "values": {"barrier_eV": 1.05, "path_crosses_the_crystal": "along c", "hops_calculated_in_DFT": [{"between": "O1 and O1", "length_Å": 2.76, "saddle_above_the_lowest_form_eV": 0.97}, {"between": "O1 and O2", "length_Å": 3.22, "saddle_above_the_lowest_form_eV": 1.05}, {"between": "O1 and O1", "length_Å": 2.73, "saddle_above_the_lowest_form_eV": 1.08}, {"between": "O2 and O2", "length_Å": 2.94, "saddle_above_the_lowest_form_eV": 1.17}], "energy_above_the_lowest_form_eV": {"O1": 0.0, "O2": 0.06}, "neighbours_of_the_moving_ion": {"at_the_limiting_saddle": "2 Y at 2.12 to 2.32 Å and 1 W at 2.64 Å", "nearest_other_atom_there": "O at 2.58 Å", "nearest_Y_there_had_they_not_moved": "2.08 to 2.44 Å", "nearest_Y_when_it_is_on_its_lattice_site": "3 at 2.37 to 2.68 Å"}, "by_the_learned_potential_alone": {"barrier_without_size_correction_eV": 1.1, "energies_along_the_limiting_hop_without_size_correction_eV": [0.0, 0.21, 0.43, 0.61, 0.96, 1.24, 0.88, 0.45, 0.1], "limiting_hop_bows_by_Å": 0.7}}, "ground_state": {"method": "r²SCAN", "program": "dft", "energy_above_hull_meV_per_atom": 0, "magnetic_order": "none"}, "notes_on_the_results": {"notes": ["As the potential relaxes it in this supercell, without DFT, the vacancy is lowest at O1. It is 0.10 eV higher at O2.", "The path also needs 1 other kind of hop, with a lower saddle, which this calculation left to the potential.", "The barrier isn't corrected for the strain between the defect and its periodic copies, which is often worth 0.1 eV. The potential's correction, from a cell of 171 atoms (13.5 Å), wasn't applied, since its energies, on structures that it relaxed and DFT didn't, shift there against each other by up to 0.19 eV, which for an anion's vacancy may come from a change of its charge in the potential, and not from strain. By a sum over point charges, the charge's interaction with its copies makes the barrier too high by about 0.7 eV divided by the static permittivity, which wasn't calculated.", "On the potential's vacancy and saddle, r²SCAN found forces of 0.30 eV/Å (rms). Relaxing them in r²SCAN moved atoms by up to 0.05 Å. That took 2 steps for the vacancy and 1 step for the saddle.", "Joining hops into one network in all three directions takes 1.08 eV, by a calculation that rests partly on structures which only the potential relaxed.", "In the supercell the potential has 1.04 eV for the saddle that limits its own easiest path, and on the same structures, with no atom moved, a second potential, PET-OMat, has 1.00 eV.", "The search follows a limited number of forms and hops, and can miss a lower path. Of 14 candidate hops, 8 were followed to a saddle."]}, "run_times": {"this_property": ["The learned potential PET-MAD, relaxations and nudged elastic bands for a vacancy's hops (56 atoms, at least 8 paths, minima and saddles relaxed again with 170 atoms): 13 min on 16 vCPUs (Intel Xeon).", "The learned potential PET-MAD, finite-difference Hessian to precondition DFT's steps, 6 runs (56 atoms): 37 to 46 s each on 4 vCPUs (AMD EPYC), summing to 4.2 min.", "r²SCAN single point, 21 runs (56 atoms, 1 k-point, charged cell): 11 to 15 s each on 4 vCPUs (AMD EPYC), summing to 4.6 min.", "Together these used 3.9 vCPU-hours."]}}